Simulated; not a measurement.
{"formula": "Sr5Cr2N7", "space_group": "P-1", "property": "relaxed structure and formation energy", "method": {"name": "r²SCAN", "program": "dft", "known_error": "On compounds other than oxides and halides in our tests, it missed measured formation enthalpies by 0.06 eV per atom and volumes by 1.6% on average. Its competing phases and elements may have used one too. Put on one zero, their energies agreed within 0.13 meV per atom in nine of ten, but about one magnetic run in fifty ended in another state."}, "notes": ["A learned potential took the relaxation's first steps, and DFT finished it. No distortion of lower symmetry was looked for, except any that an order of spins or orbitals brings, so the crystal may be unstable against one.", "The hull is built from a list of measured and predicted phases of these elements, in the same method. Most of those were relaxed by a learned potential and then loosely by DFT, which in a few left the potential's cell as it was.", "In our tests the cohesive energies of 22 transition metals missed by 0.4 eV per atom on average, and a compound carries its elements' errors in proportion.", "A label such as Sr1 counts that element's sites, in the structure's order.", "Our list of phases has no other structure of this formula, so none was compared.", "The gap in r²SCAN is typically 20 to 30% too narrow, by our tests."], "values": {"formation_energy_eV_per_atom": -1.092, "energy_above_hull_meV_per_atom": 0, "cohesive_energy_eV_per_atom": 4.63, "band_gap_eV": 1.11, "gap_is_direct": true, "least_direct_gap_eV": 1.11, "density_g_per_cm3": 4.68, "volume_Å3_per_atom": 16.23, "magnetic_order": "none", "dimensions_of_bonding": 3, "is_polar": false, "nearest_neighbours_Å": {"Cr–N": 1.71, "Sr–N": 2.55}, "neighbours": {"Sr1": "6 N at 2.55 to 3.01 Å", "Sr2": "7 N (6 at 2.55 to 2.74 and 1 at 3.32 Å) and 3 Cr (2 at 3.20 and 1 at 3.22 Å) [1 more N at 3.68 Å]", "Sr3": "7 N (5 at 2.57 to 2.71 and 2 at 3.15 to 3.16 Å) and 2 Cr at 3.09 and 3.16 Å", "Sr4": "7 N at 2.59 to 2.94 Å", "Sr5": "7 N at 2.57 to 3.00 Å", "Cr1": "4 N (2 at 1.71, 1 at 1.83 and 1 at 1.88 Å) and 1 Cr at 2.45 Å [CrN₄ tetrahedron, angles 97 to 117°]", "Cr2": "4 N (2 at 1.74 and 2 at 1.75 Å) [CrN₄ tetrahedron, angles 105 to 112°]", "N1": "2 Cr at 1.83 and 1.88 Å (83° apart) and 4 Sr at 2.55 to 3.00 Å", "N2, N3 and N4": "1 Cr at 1.71 to 1.75 Å and 5 Sr (4 at 2.55 to 2.72 and 1 at 3.15 to 3.32 Å)", "N5, N6 and N7": "1 Cr at 1.71 to 1.75 Å and 5 Sr at 2.59 to 3.01 Å"}, "shortest_distances_of_other_pairs_Å": {"Sr–Sr": 3.37}, "lowest_mixture_of_other_formulas": [{"formula": "Sr3CrN4", "space_group": "Pbca", "share_of_atoms": 0.571, "formation_energy_eV_per_atom": -1.084, "structure_is_from": "the Materials Project"}, {"formula": "Sr2CrN3", "space_group": "P-1", "share_of_atoms": 0.429, "formation_energy_eV_per_atom": -1.094}], "energy_above_that_mixture_meV_per_atom": -3}, "structure": {"cell": {"a": 6.292, "b": 8.905, "c": 9.024, "alpha": 65.31, "beta": 82.45, "gamma": 90.24}, "sites": [["Sr", "2i", 0.0954, 0.2131, 0.4173], ["Sr", "2i", 0.2118, 0.413, 0.6521], ["Sr", "2i", 0.228, 0.0112, 0.078], ["Sr", "2i", 0.3552, 0.5866, 0.165], ["Sr", "2i", 0.3864, 0.8415, 0.7327], ["Cr", "2i", 0.0731, 0.3656, 0.0237], ["Cr", "2i", 0.3812, 0.7847, 0.406], ["N", "2i", 0.0591, 0.558, 0.8302], ["N", "2i", 0.0797, 0.7924, 0.9798], ["N", "2i", 0.161, 0.673, 0.3948], ["N", "2i", 0.273, 0.9474, 0.4441], ["N", "2i", 0.3236, 0.3101, 0.0724], ["N", "2i", 0.4491, 0.1435, 0.782], ["N", "2i", 0.4793, 0.3375, 0.4348]], "relaxed_in": "r²SCAN", "before_relaxation": {"source": "a guess, made by putting other elements into another crystal's structure, and relaxing or resizing it with learned potentials", "space_group": "P-1", "cell": {"a": 6.3, "b": 8.951, "c": 9.028, "alpha": 65.13, "beta": 82.89, "gamma": 89.65}, "sites": [["Sr", "2i", 0.095, 0.2112, 0.4219], ["Sr", "2i", 0.2138, 0.4146, 0.6503], ["Sr", "2i", 0.2284, 0.0133, 0.0762], ["Sr", "2i", 0.3538, 0.5873, 0.1656], ["Sr", "2i", 0.3887, 0.8424, 0.7307], ["Cr", "2i", 0.0718, 0.3656, 0.0246], ["Cr", "2i", 0.3803, 0.7846, 0.405], ["N", "2i", 0.0532, 0.5556, 0.829], ["N", "2i", 0.0828, 0.791, 0.9774], ["N", "2i", 0.1606, 0.6736, 0.3934], ["N", "2i", 0.2727, 0.9491, 0.4404], ["N", "2i", 0.324, 0.3098, 0.0704], ["N", "2i", 0.4506, 0.1459, 0.7819], ["N", "2i", 0.4799, 0.3375, 0.4335]]}}, "notes_on_the_results": {"notes": ["The formation energy is relative to fcc Sr (ferromagnetic in r²SCAN, unlike the real metal; the moments lower it by about 8 meV per atom), antiferromagnetic bcc Cr and N₂ molecules.", "The relaxed crystal is itself among the listed phases, one built by analogy with a form of Sr₅Mo₂N₇.", "No lower state came from starting with parallel or opposed spins.", "The band gap is direct, at the zone-boundary point k = (0.5, 0, 0.5). The valence bands are as high at the zone-boundary point k = (0, 0, 0.5), to within 0.01 eV. Here k is in the reciprocal axes of the conventional cell."]}, "run_times": {"relaxation_and_ground_state": ["The learned potential PET-OMat, first guess at the structure, which DFT may not use (28 atoms): 13 s on 4 vCPUs (AMD EPYC).", "r²SCAN single point, 3 runs (28 atoms): from 18 s (36 k-points, spin-polarised) to 24 s (96 k-points) on 16 vCPUs (AMD EPYC), summing to 61 s.", "r²SCAN single point (28 atoms, 18 k-points, light settings): 17 s on 4 vCPUs (AMD EPYC).", "r²SCAN relaxation (28 atoms, 36 k-points, 6 steps): 17 s on 16 vCPUs (AMD EPYC).", "r²SCAN single point with band energies, 3 runs (28 atoms, 36 k-points): from 15 s (bands at 30 k-points) to 41 s (bands at 117 k-points) on 16 vCPUs (AMD EPYC), summing to 75 s.", "Together these used 43 vCPU-minutes."]}}